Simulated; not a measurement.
{"formula": "MgZn3Se4", "space_group": "P-43m", "property": "a dopant's or impurity's charge states, levels and formation energy", "of": {"defect": "Li on Mg's site"}, "series": ["Guests on Mg's site in MgZn3Se4 (P-43m)", "Li on Mg's site in different crystals"], "results": {"r²SCAN": {"method": {"name": "r²SCAN supercell at one k-point, searched from several starting structures in PBEsol, corrected for its size, and set against HSE06's band edges, with the energies of the states that are stable or nearly so from a larger supercell of 96 atoms", "program": "VASP 6.6.1 for the supercells and the alignment of the band edges, and our DFT code for the host's permittivities, gap in HSE06 and competing phases, with our own scripts for the search, the relaxations and the size correction", "known_error": "As it's run here, 23 levels of single acceptors were 0.20 eV from measured ones on average, or 48% of their mean depth, and mostly too deep. It gave no value for 1 more, which may be the harder ones. The tests of the method as it's run here weren't blind: the calculation, and our rules for which values count, were refined after results on those cases had been seen, though nothing was fitted to them. With earlier builds and no larger supercell, a blind test missed our pass mark on 15 acceptors, whose depths were 0.20 eV from measured ones on average (75% of the mean depth), and mostly too large. Localised holes have come out as much as 0.8 eV too deep, which for Zn in Ga₂O₃ was 108% of the measured depth. Formation energies were checked only for 8 interstitial 3d metals in Si, and were 0.43 eV (16%) from measured ones on average, and mostly too low.", "formation_energies": "They are VASP's, all lowered by 0.01 eV, which is our DFT code's difference from it on single points at a charge of −1, each with its own elements. That is because VASP's PAW files here are lighter."}, "values": {"host_band_gap_in_HSE06_eV": 2.64, "stable_charges": [0, -1], "further_charges_may_be_stable": true, "transition_levels": [{"charges": "0/-1", "rests_on": "the carrier's orbital in the distorted cell without it, which avoids self-interaction", "above_valence_band_eV": 0.43, "below_conduction_band_eV": 2.2, "kind": "hole localised at the defect"}], "formation_energy_with_fermi_level_at_valence_band_top_eV": {"+1": 0.97, "0": 0.94, "-1": 1.37}, "formation_energy_with_fermi_level_in_mid_gap_eV": 0.05, "growth_for_these_energies": {"favours_the_defect": "most", "chemical_potentials_from_elements_at_0_K_eV": {"Li": -2.13, "Mg": -2.91}, "in_equilibrium_with": ["the phases into which the crystal would decompose, in its place", "solid MgSe₂ from the Materials Project", "solid Li₂Se from the Materials Project", "solid MgSe from the Materials Project"]}, "unpaired_electrons": {"0": 1, "-1": 0}, "capture_of_a_carrier": {"charge_before": 0, "captures": "electron", "zero_phonon_line_eV": 2.2, "relaxation_energy_eV": 0.44, "mean_phonon_energy_meV": 25, "huang_rhys_factor": 17.4, "classical_barrier_to_nonradiative_capture_eV": 1.77, "emission_peak_if_radiative_eV": 1.76, "emission_width_at_300_K_eV": 0.37}}, "bader_charges": {"method": "Bader's partition of r²SCAN's density in our DFT code, on VASP's structures and spins, in units of e. They are usually much smaller than formal charges.", "by_the_cell's_charge": {"−1": {"guest": 0.87, "atom_that_it_replaces": 1.64, "nearest_neighbours": [{"element": "Se", "count": 4, "mean_charge": -0.95, "in_the_perfect_crystal": -1.04}]}}}, "second_code": {"method": "Our DFT code repeated the stable states in r²SCAN as single points on VASP's structures and spins, with its own PAW files and its own energies of the elements. It then searched each for a lower electronic state, with the spin free and the atoms held. The structures, the band edges, any change in a larger supercell and any hydrogen-like estimate are taken from the first calculation, so those aren't checked. For a localised carrier only the closed shell at its structure was repeated, since its energy is taken from that.", "levels_above_valence_band": {"(0/−1)": {"VASP_eV": 0.43, "dft_eV": 0.43, "difference_as_percent_of_the_gap": -0.3}}, "formation_energy_from_the_elements_in_mid_gap": {"VASP_eV": 0.84, "dft_eV": 0.83, "difference_as_percent": -1.3}, "search_by_charge": {"−1": "It found no state more than 0.05 eV lower."}}}, "HSE06": {"method": {"name": "HSE06 supercell at one k-point, with the atoms relaxed from where r²SCAN left them after a search in PBEsol, and also from where the other hybrid did, and corrected for its size, with r²SCAN's changes of energy in a larger supercell of 96 atoms", "program": "Our DFT code, after the semilocal runs in VASP 6.6.1, with our own scripts for the search, the relaxations and the size correction", "known_error": "As it's run here, 22 levels of single acceptors were 0.12 eV from measured ones on average, or 29% of their mean depth. It gave no value for 2 more, which may be the harder ones. The tests of the method as it's run here weren't blind: the calculation, and our rules for which values count, were refined after results on those cases had been seen, though nothing was fitted to them. It usually binds a localised hole less deeply than the study in r²SCAN does."}, "values": {"host_band_gap_eV": 2.64, "stable_charges": null, "transition_levels": [{"charges": "+1/-1", "above_valence_band_eV": null, "below_conduction_band_eV": null}]}}, "DD-RSH-CAM": {"method": {"name": "DD-RSH-CAM supercell at one k-point, with the atoms relaxed from where r²SCAN left them after a search in PBEsol, and corrected for its size, with r²SCAN's changes of energy in a larger supercell of 96 atoms", "program": "Our DFT code, after the semilocal runs in VASP 6.6.1, with our own scripts for the search, the relaxations and the size correction", "known_error": "As it's run here, 20 levels of single acceptors were 0.53 eV from measured ones on average, or 122% of their mean depth, and mostly too deep. We count that as a miss. It gave no value for 4 more, which may be the harder ones. The tests of the method as it's run here weren't blind: the calculation, and our rules for which values count, were refined after results on those cases had been seen, though nothing was fitted to them. Localised holes have come out over 1 eV too deep, which for Li in MgO is over 150% of the measured depth."}, "values": {"host_band_gap_eV": 3.37, "stable_charges": [1, -1], "further_charges_may_be_stable": true, "transition_levels": [{"charges": "+1/-1", "above_valence_band_eV": 0.58, "below_conduction_band_eV": 2.79}]}}}, "agreement": "The functionals r²SCAN and DD-RSH-CAM agree that this defect can turn negative (an acceptor level), but not on whether it can also turn positive (a donor level): in r²SCAN it is stable at a charge of 0 and −1; in DD-RSH-CAM at +1 and −1. A level counts here however deep it is, and needn't dope the crystal. Further charges may be stable in each. The defect has no settled list of charges in HSE06. No level has a value in two of them. Levels that aren't settled in HSE06 are left out of this comparison, and may differ more. These results aren't independent: the hybrids start from r²SCAN's structures and spins, or from each other's, and try no other charge, and r²SCAN takes HSE06's band edges.", "formation_energy_from_the_elements_in_mid_gap": {"about": "The guest comes from its element at 0 K, and any atom that it replaces returns to its own, so no compound limits their chemical potentials. The Fermi level is in the middle of HSE06's gap, and each method has its own lowest charge there. The elements have r²SCAN's structures and magnetic orders in each method, but for weak moments and moves worth under 0.05 eV, and any change that r²SCAN found in a larger supercell is added in each. Unless it's noted otherwise, the r²SCAN and rev-vdW-DF2 values are VASP's, shifted by our DFT code's difference from it on single points in r²SCAN. The HSE06 value comes from the same code and supercells as its levels, with no dispersion forces. The rev-vdW-DF2 value comes from single points in VASP on r²SCAN's structures and spins, at each charge within 0.5 eV of the lowest in r²SCAN. HSE06's and rev-vdW-DF2's formation energies haven't been checked against measurements.", "r²SCAN": {"program": "VASP, shifted towards our DFT code", "charge": -1, "energy_eV": 0.83}, "HSE06": {"program": "our DFT code", "charge": -1, "energy_eV": 0.83, "by_charge_with_fermi_level_at_valence_band_top_eV": {"−1": 2.15}}, "rev-vdW-DF2": {"program": "VASP, shifted towards our DFT code", "charge": -1, "energy_eV": 0.71}, "agreement": {"on_the_sign": "they agree", "spread_eV": 0.12, "spread_as_percent_of_the_mean_size": 15}}, "explaining_quantities": {"about": "These are for the first supercell, and the charges that came out stable, except those whose energy is only an estimate. Each functional relaxes from the last one's structure, and stops once it's predicted to gain under 8 meV more (16 in r²SCAN, after its first step), so distances may be a few hundredths of an Å off its own minimum, or still the last one's. One k-point can split bonds that should be equal, by as much as 6% for a soft centre in a narrow gap, and so a splitting of that size doesn't show a real distortion. A guest's move off its site may be false too. Orbitals are Kohn–Sham ones at the supercell's one k-point, which misses the band edges, and count from that functional's own valence-band top with no correction for the cell's charge, so they aren't transition levels. The nearest atoms needn't all be bonded.", "host_band_edges_on_r²SCAN's_structure_with_the_mean_potentials_aligned": {"r²SCAN": {"valence_band_top_eV": 0.0, "conduction_band_bottom_eV": 2.12}, "HSE06": {"valence_band_top_eV": -0.35, "conduction_band_bottom_eV": 2.29}}, "host_static_permittivity_in_r²SCAN_principal_values": [8.8, 8.8, 8.8], "r²SCAN": {"moments_and_shares": "within VASP's atomic spheres", "nearest_atoms_of_the_replaced_atom_Å": {"Se": [2.55, 2.55, 2.55, 2.55]}, "by_charge": {"0": {"nearest_atoms_Å": {"Se": [2.45, 2.46, 2.48, 2.81]}, "guest_off_its_site_Å": 0.07, "largest_move_of_a_host_atom_Å": 0.2, "percent_of_the_trapped_carrier_on_the_guest": 2}, "-1": {"no_atom_moved_in_this_functional": true, "nearest_atoms_Å": {"Se": [2.47, 2.47, 2.48, 2.48]}, "guest_off_its_site_Å": 0.01, "largest_move_of_a_host_atom_Å": 0.07, "the_cell's_moment_μB": 0, "highest_filled_orbital": {"eV": -0.2, "percent_on_the_guest": 1}, "lowest_empty_orbital": {"eV": 3.66, "percent_on_the_guest": 0}}}}, "HSE06": {"moments_and_shares": "Hirshfeld's and Voronoi's, in our DFT code", "nearest_atoms_of_the_replaced_atom_Å": {"Se": [2.54, 2.54, 2.54, 2.54]}, "by_charge": {"+1": {"is_settled": false, "nearest_atoms_Å": {"Se": [2.35, 2.36, 2.49, 2.5]}, "guest_off_its_site_Å": 0.42, "largest_move_of_a_host_atom_Å": 0.93, "the_cell's_moment_μB": 0, "highest_filled_orbital": {"eV": -0.36, "percent_on_the_guest": 3}, "lowest_empty_orbital": {"eV": 2.62, "percent_on_the_guest": 1}}, "-1": {"is_settled": false, "nearest_atoms_Å": {"Se": [2.47, 2.47, 2.47, 2.48]}, "guest_off_its_site_Å": 0.01, "largest_move_of_a_host_atom_Å": 0.06, "the_cell's_moment_μB": 0, "highest_filled_orbital": {"eV": -0.23, "percent_on_the_guest": 4}, "lowest_empty_orbital": {"eV": 4.25, "percent_on_the_guest": 0}}}}, "DD-RSH-CAM": {"moments_and_shares": "Hirshfeld's and Voronoi's, in our DFT code", "nearest_atoms_of_the_replaced_atom_Å": {"Se": [2.53, 2.53, 2.53, 2.53]}, "by_charge": {"+1": {"nearest_atoms_Å": {"Se": [2.34, 2.34, 2.48, 2.49]}, "guest_off_its_site_Å": 0.43, "largest_move_of_a_host_atom_Å": 0.92, "the_cell's_moment_μB": 0, "highest_filled_orbital": {"eV": -0.35, "percent_on_the_guest": 3}, "lowest_empty_orbital": {"eV": 3.2, "percent_on_the_guest": 1}}, "-1": {"no_atom_moved_in_this_functional": true, "nearest_atoms_Å": {"Se": [2.46, 2.46, 2.46, 2.47]}, "guest_off_its_site_Å": 0.01, "largest_move_of_a_host_atom_Å": 0.07, "the_cell's_moment_μB": 0, "highest_filled_orbital": {"eV": -0.2, "percent_on_the_guest": 4}, "lowest_empty_orbital": {"eV": 4.96, "percent_on_the_guest": 0}}}}}, "structure": {"host": {"relaxed_in": "r²SCAN", "relaxed_by": "our DFT code", "cell": {"a": 5.738}, "sites": [["Mg", "1a", 0, 0, 0], ["Zn", "3c", 0, 0.5, 0.5], ["Se", "4e", 0.2562, 0.2562, 0.2562]], "starting_structure": "an ordered model of a disordered alloy, made by putting other elements into a structure from the Materials Project or the Crystallography Open Database and relaxing it with the learned potential PET-OMat"}, "defect_in_r²SCAN": {"supercell_vectors_Å": [[-5.738, -5.738, 5.738], [-5.738, 5.738, 5.738], [-5.738, 0.0, -11.475]], "the_16_nearest_atoms_from_the_guest_by_charge_Å": {"0": [["Se", -1.37, -1.46, 1.4], ["Se", -1.36, 1.4, -1.48], ["Se", 1.53, 1.39, 1.37], ["Se", 1.65, -1.6, -1.62], ["Zn", 0.12, 2.8, 2.78], ["Zn", -2.77, 2.82, -0.07], ["Zn", -2.78, -0.07, 2.81], ["Zn", -2.81, -2.85, 0.0], ["Zn", 0.03, -2.85, 2.82], ["Zn", -2.81, 0.02, -2.87], ["Zn", 0.03, 2.83, -2.87], ["Zn", 2.91, 2.83, -0.02], ["Zn", 2.92, 0.01, 2.83], ["Zn", -0.04, -2.91, -2.93], ["Zn", 2.98, -2.93, 0.03], ["Zn", 2.98, 0.03, -2.96]], "-1": [["Se", -1.42, -1.43, 1.43], ["Se", -1.42, 1.43, -1.43], ["Se", 1.43, -1.43, -1.42], ["Se", 1.43, 1.44, 1.44], ["Zn", -2.83, 2.83, -0.03], ["Zn", -0.02, 2.84, -2.83], ["Zn", 2.83, 0.03, 2.84], ["Zn", -2.83, -0.04, 2.84], ["Zn", 2.84, 2.84, 0.03], ["Zn", -2.84, 0.04, -2.84], ["Zn", 2.84, -0.05, -2.84], ["Zn", 0.03, 2.85, 2.84], ["Zn", 0.05, -2.85, -2.84], ["Zn", -2.84, -2.85, 0.05], ["Zn", -0.04, -2.85, 2.85], ["Zn", 2.84, -2.85, -0.05]]}}}, "notes": {"on all the methods": ["Charges from +3 to −1 were calculated, in a supercell of 48 atoms whose images lie 9.9 Å apart. There, at one mean-value k-point, away from Γ, VASP relaxed 47 defect structures with PBEsol, and then, with r²SCAN, the best at each charge that the defect held. A relaxation stops, often at its first step in the second functional, once it is predicted to gain under 4 meV more in the first or 8 meV in the second (16 after its first step), and that gain is counted. One that runs out of steps may have up to 50 meV left. The size correction (after Kumagai and Oba) uses a static permittivity of 8.8. Of the structures in PBEsol, 28 began from random distortions, at charges of +1, 0 and −1. Where PBEsol left other forms near the best there, the lowest few were relaxed in r²SCAN too. Last, four in PBEsol began from the best structure of a nearby charge. That stage found no clearly lower state that is counted.", "Only the nearest neighbours are listed, so longer bonds may be left out.", "Every value leaves out spin–orbit coupling, which in r²SCAN narrows the host's gap by 0.12 eV (6%).", "The host was relaxed with its symmetry kept. On a coarser k-mesh that both codes took, VASP's gap with the supercell's PAW files differs from our DFT code's in HSE06 by −0.017 eV (−0.7%), and in DD-RSH-CAM by −0.040 eV (−1.2%).", "DD-RSH-CAM's share of exact exchange comes from the electronic permittivity in r²SCAN, and wasn't made self-consistent. Fitted to the screening in the random-phase approximation on r²SCAN's bands, its inverse range is 1.21 Å⁻¹.", "The search can still miss a lower structure. In 91 settled defects of a random sample, twelve further random starting structures at each charge that they held lowered the least energy at some Fermi level by over 0.1 eV in 11, in r²SCAN's first supercell. The median of those falls was 0.4 eV (17% of the gap), and the largest 1.9 eV. Counting unstable charges too, 27 of 424 states fell by over 0.1 eV. This record's values include no such further random structures.", "To scale any error here, 0.1 eV is 3.8% of this crystal's gap in HSE06. The tests and other runs of ours that the methods' notes cite mostly used earlier builds of the programs."], "on r²SCAN": ["Aligned by the mean electrostatic potential, HSE06's valence-band top lies 0.35 eV below r²SCAN's, and its conduction-band bottom 0.17 eV above r²SCAN's, whose gap is 2.12 eV with the supercell's settings. Unless it is said below, a deep level stays put while those edges move, so its depth changes by that edge's shift.", "With r²SCAN, VASP also relaxed the states that are stable or nearly so in a larger supercell, of 96 atoms whose images lie 14.1 Å apart, and corrected them likewise. That changed their energies by −0.06 eV at +1, −0.05 eV at 0 with the hole trapped and −0.01 eV at −1. The results include those changes, while the structures and the relaxation that follows a capture are the first cell's. Any other charge takes the change of the nearest one that was repeated without a trapped carrier. Counting from the valence-band top, the first cell alone gave (0/−1) at 0.40 eV.", "At the level (0/−1) the hole is localised on a single Se (one with 1 Li and 3 Zn neighbours). Its energy is taken from the orbital that it empties, in the distorted cell with that orbital filled, since r²SCAN would spread it out, and moves with the valence-band top from r²SCAN to HSE06. It isn't known whether the defect can turn positive, since no starting structure put a second hole into the first one's distortion.", "At a charge of −1, it has 4 Se at 2.48 Å, where Mg had 4 Se at 2.55 Å. At a charge of 0 the defect has the localised hole. 55% of its orbital is on one Se, with 14% in all on two more Se nearby. The first Se's 3 bonds to Zn, of 2.43 Å, lengthen by 0.07 Å, and its bond to Li, of 2.48 Å, lengthens by 0.33 Å. The Se moves 0.28 Å relative to those neighbours.", "At a charge of +1 it or the atoms near it can rearrange, but the best such structure that was found misses being stable by 0.03 eV where it comes nearest: it has 4 Se at 2.36 to 2.51 Å, where Mg had 4 Se at 2.55 Å, and lies 0.4 Å off the site, and 2 Se atoms have moved 0.9 Å off their sites, and two Se have formed a bond of 2.44 Å.", "These energies put the crystal 14 meV per atom above its competing phases of other formulas, which is within the functional's error, so it is taken as level with them, which narrows the chemical potentials' range or fixes them.", "At a charge of 0 the defect can capture an electron from the conduction-band bottom, which frees 2.20 eV. The atoms then move, by 3.5 amu^½ Å in mass-weighted distance, and give 0.44 eV to phonons, so the emission peaks at 1.76 eV. Of that relaxation, 0.11 eV is the correction for the cell's size, mostly for the ions' polarisation beyond it. The motion and its forces are only those within the cell. By the forces that set off that motion, the phonons' mean energy is 25 meV, and so the Huang–Rhys factor is 17. That makes the band 0.25 eV wide at half its height in the cold, and 0.37 eV at 300 K. The two states' parabolas cross 1.8 eV up, which is the classical barrier to capture without light. Any error in HSE06's gap passes into these energies. Stiff modes rule the phonons' mean energy, so the Huang–Rhys factor is a lower bound. In our tests of an earlier version of this method in GaN, emission peaks were 0.15 to 0.9 eV too low, or 4 to 26% of its gap.", "With the Fermi level less than 1.27 eV below the conduction-band bottom its energy is below zero, so it would form until it had pushed the Fermi level back.", "HSE06 often makes so wide a gap too narrow, by a few tenths of an eV or, in the widest, by over 2 eV, so levels may lie further from one edge or both than is given, and one just inside the true gap may be missed. The edges' error also passes into the formation energies of charged states, and of those with a shallow or localised carrier.", "The chemical potentials rest on energies at 0 K in r²SCAN, by our DFT code, of the elements, the host and any competing phases, each relaxed within its symmetry and searched for lower magnetic states in small cells. Those phases were picked from lists of known and predicted crystals by earlier calculations and learned potentials' estimates, so one may have been missed. Unmeasured cells that seem to be only the host with a little of the guest weren't counted."], "on HSE06": ["Our DFT code then relaxed the perfect cell and six of the defect's structures in HSE06, on the same lattice. The perfect cell's atoms moved by up to 0.01 Å, which gained 0.00 eV, and the defect's structures were given the same moves beforehand. The valence-band top and the gap of 2.64 eV are HSE06's by our DFT code for the crystal's own cell, whose atoms were relaxed likewise, but on a k-mesh and with its symmetry kept. That hardly changed the gap.", "At each structure's end our DFT code searched for a lower electronic state, with the net spin free. The atoms were held in that search, so it can miss a state that is lower only once they have moved. For the states that count it found none more than 0.03 eV lower.", "At a charge of +2 the defect was also relaxed from the structure and spin that it has in DD-RSH-CAM, which gave the state that counts, whose gain on relaxing is from there.", "With r²SCAN, VASP also relaxed the states that are stable or nearly so in a larger supercell, of 96 atoms whose images lie 14.1 Å apart, and corrected them likewise. That changed their energies by −0.06 eV at +1, −0.05 eV at 0 and −0.01 eV at −1. HSE06 wasn't run in that cell, and its energies at those charges are given the same changes. Any other charge takes the change of the nearest one that was repeated without a trapped carrier. Where its own hole is spread and not trapped, that state takes the change of the one without it.", "As the Fermi level rises through the gap, the defect's charge seems to go from +1 to −1. (+1/−1) isn't settled: at a charge of 0, the study in r²SCAN, with self-interaction taken out, traps its hole, and the hybrid binds it less than that study does, and by under 0.6 eV if at all, starting from a structure from that study. Whatever that state's energy, the charges +1 and −1 cross 0.29 eV above the valence-band top and 2.35 eV below the conduction-band bottom, so the acceptor level is at least that deep. The charge of +1 may not be stable at all, since the state at a charge of 0 may lie lower.", "Counting from the valence-band top, the study from r²SCAN's energies, in the same gap, has (0/−1) at 0.44 eV. That study's energy at a charge of 0 isn't plain r²SCAN's, whose self-interaction tends to spread a carrier. The trapped hole's energy is taken from its orbital, as calculated in the same structure without that carrier.", "At a charge of −1, it has 4 Se at 2.47 Å, where Mg had 4 Se at 2.54 Å. At a charge of +1, it has 4 Se at 2.35 to 2.50 Å, where Mg had 4 Se at 2.54 Å, and lies 0.4 Å off the site, and 2 Se atoms have moved 0.9 Å off their sites, and two Se have formed a bond of 2.39 Å.", "The defect's own relaxation in HSE06 gained 0.03 eV at +2, 0.01 eV at +1 and 0.00 eV at −1. With self-interaction taken out, the study in r²SCAN traps a hole 0.44 eV from the valence-band top, at a charge of 0. Methods can differ by half an eV or more on such a carrier, even on one structure.", "These further numbers aren't settled. A state at a charge of 0 isn't counted, since a carrier is bound less than in r²SCAN with its self-interaction taken out. Another state at a charge of +2 isn't counted, since a carrier is held only weakly or loosely, and a distortion that wasn't calculated might trap it. If they are counted, then by HSE06's own states, at +2, +1, 0 and −1, the metastable (0/−1) lies 0.10 eV above the valence-band top, and the uncounted state at a charge of +2 misses being stable by 0.66 eV. The energy of so spread a hole depends on the cell. At its one k-point, the perfect crystal's highest filled level lies 0.44 eV below the valence-band top, and the hole gains up to 0.12 eV by exchange with itself.", "No starting structure put a second hole into the first one's distortion, so a state with two may lie lower than any here, which would deepen its level or add one.", "HSE06 often makes so wide a gap too narrow, by a few tenths of an eV or, in the widest, by over 2 eV, so levels may lie further from one edge or both than is given, and one just inside the true gap may be missed.", "This Li has no valence electron left to give once the defect's charge is −1, so at +1 the further holes are on the host's atoms."], "on DD-RSH-CAM": ["Our DFT code then relaxed the perfect cell and five of the defect's structures in DD-RSH-CAM, on the same lattice. The perfect cell's atoms moved by up to 0.02 Å, which gained 0.04 eV, and the defect's structures were given the same moves beforehand. The valence-band top and the gap of 3.37 eV are DD-RSH-CAM's by our DFT code for the crystal's own cell, whose atoms were relaxed likewise, but on a k-mesh and with its symmetry kept. That widened the gap by 0.01 eV. DD-RSH-CAM's share of exact exchange falls from 100% at short range to 17% at long range, which is the inverse of the crystal's electronic permittivity, and is half way between at 0.4 Å.", "At each structure's end our DFT code searched for a lower electronic state, with the net spin free. The atoms were held in that search, so it can miss a state that is lower only once they have moved. For the states that count it found none more than 0.03 eV lower.", "With r²SCAN, VASP also relaxed the states that are stable or nearly so in a larger supercell, of 96 atoms whose images lie 14.1 Å apart, and corrected them likewise. That changed their energies by −0.06 eV at +1, −0.05 eV at 0 and −0.01 eV at −1. DD-RSH-CAM wasn't run in that cell, and its energies at those charges are given the same changes. Any other charge takes the change of the nearest one that was repeated without a trapped carrier. Where its own hole is spread and not trapped, that state takes the change of the one without it.", "As the Fermi level rises through the gap, the defect's charge goes from +1 to −1. (+1/−1) lies 0.58 eV above the valence-band top and 2.79 eV below the conduction-band bottom. It takes more than one electron at once (negative U), and there the charge 0 lies 0.18 eV higher.", "Counting from the valence-band top, the study from r²SCAN's energies, in HSE06's gap of 2.6 eV, has (0/−1) at 0.44 eV. That puts (0/−1) 2.20 eV below HSE06's conduction-band bottom. That study's energy at a charge of 0 isn't plain r²SCAN's, whose self-interaction tends to spread a carrier. The trapped hole's energy is taken from its orbital, as calculated in the same structure without that carrier.", "At a charge of −1, it has 4 Se at 2.46 Å, where Mg had 4 Se at 2.53 Å. At a charge of +1, it has 4 Se at 2.34 to 2.49 Å, where Mg had 4 Se at 2.53 Å, and lies 0.4 Å off the site, and 2 Se atoms have moved 0.9 Å off their sites, and two Se have formed a bond of 2.38 Å.", "The defect's own relaxation in DD-RSH-CAM gained 0.13 eV at +2, 0.01 eV at +1, 0.01 eV at 0 and 0.00 eV at −1. With self-interaction taken out, the study in r²SCAN traps a hole 0.44 eV from the valence-band top, at a charge of 0. Methods can differ by half an eV or more on such a carrier, even on one structure.", "The following capture's numbers are only for information, and aren't settled, since one of its two states isn't counted as stable. At a charge of 0 the defect can capture an electron from the conduction-band bottom, which frees 2.97 eV. The atoms then move, by 3.7 amu^½ Å in mass-weighted distance, and give 0.52 eV to phonons, so the emission peaks at 2.44 eV. Of that relaxation, 0.12 eV is the correction for the cell's size, mostly for the ions' polarisation beyond it. The motion and its forces are only those within the cell. By the forces that set off that motion, the phonons' mean energy is 25 meV, and so the Huang–Rhys factor is 21. That makes the band 0.27 eV wide at half its height in the cold, and 0.40 eV at 300 K. The two states' parabolas cross 2.9 eV up, which is the classical barrier to capture without light. Any error in DD-RSH-CAM's gap passes into these energies. This capture is at the level (0/−1), 0.41 eV above the valence-band top and 2.97 eV below the conduction-band bottom. That isn't among the levels above, since the state at a charge of 0 misses being stable by 0.18 eV where it comes nearest. In that state, with one unpaired electron and 61% of the atoms' spin on one Se, it has 4 Se at 2.42 to 2.82 Å, where Mg had 4 Se at 2.53 Å.", "No starting structure put a second hole into the first one's distortion, so a state with two may lie lower than any here, which would deepen its level or add one.", "This Li has no valence electron left to give once the defect's charge is −1, so at +1 the further holes are on the host's atoms."]}, "run_times": ["HSE06 single point, with a search for lower states, in our DFT code (48 atoms): 133 s on 8 vCPUs (AMD EPYC).", "HSE06 relaxation, with a search for lower states, in our DFT code, 7 runs (48 atoms): 66 to 1,074 s each on 8 vCPUs (AMD EPYC, Intel Xeon).", "HSE06 band edges of the host in our DFT code (8 atoms): 8 s on 16 vCPUs (AMD EPYC).", "HSE06 relaxation of the host's own cell in our DFT code (8 atoms): 14 s on 8 vCPUs (AMD EPYC).", "HSE06 band edges of the host in our DFT code (8 atoms): 13 s on 8 vCPUs (AMD EPYC).", "DD-RSH-CAM single point, with a search for lower states, in our DFT code, 2 runs (48 atoms): 139 to 152 s each on 8 vCPUs (AMD EPYC, Intel Xeon).", "DD-RSH-CAM relaxation, with a search for lower states, in our DFT code, 6 runs (48 atoms): 115 to 1,827 s each on 8 vCPUs (AMD EPYC, Intel Xeon).", "DD-RSH-CAM band edges of the host in our DFT code (8 atoms): 13 s on 16 vCPUs (AMD EPYC).", "DD-RSH-CAM relaxation of the host's own cell in our DFT code (8 atoms): 32 s on 8 vCPUs (Intel Xeon).", "DD-RSH-CAM band edges of the host in our DFT code (8 atoms): 18 s on 8 vCPUs (Intel Xeon).", "HSE06 single point of a reference in our DFT code, 2 runs (1 to 2 atoms): 7 to 17 s each on 8 vCPUs (AMD EPYC).", "r²SCAN single point, with a search for lower states, in our DFT code, 3 runs (48 atoms): 43 to 91 s each on 8 vCPUs (AMD EPYC, Intel Xeon).", "r²SCAN single point of a reference in our DFT code, 2 runs (1 to 2 atoms): 2 to 3 s each on 8 vCPUs (AMD EPYC)."]}